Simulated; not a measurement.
{"formula": "Ba4PdTeI2", "space_group": "P2/m", "property": "magnetic ground state among collinear orders", "method": {"name": "r²SCAN+rVV10", "program": "dft", "known_error": "On metals with no moment on V to Ni or in an f shell in our tests, it told rightly whether a magnet has a net moment or is an antiferromagnet in 4 of 7, gave moments to 7 of 18 that have no magnetic order, and made weak magnets' moments several times too large. Its competing phases and elements may have used any of our builds. Put on one zero, their energies agreed within 0.13 meV per atom in nine of ten, but about one magnetic run in fifty ended in another state."}, "notes": ["The moments are spins alone, and a site's is that within a sphere whose radius is about 0.4 of its atom's shortest bond.", "A label such as Ba1 counts that element's sites, in the structure's order.", "The values with spin–orbit coupling rest on a further run, with no atom moved and the spins started along c. All the others leave it out.", "The polarisation is averaged over about 0.1 eV."], "caution": "Some of these results are doubtful; see the notes after them.", "structure": {"cell": {"a": 8.557, "b": 4.707, "c": 8.711, "beta": 107.54}, "sites": [["Ba", "2m", 0.2413, 0, 0.7773], ["Ba", "2n", 0.215, 0.5, 0.2079], ["Pd", "1a", 0, 0, 0], ["Te", "1e", 0.5, 0.5, 0], ["I", "1f", 0, 0.5, 0.5], ["I", "1g", 0.5, 0, 0.5]], "relaxed_in": "r²SCAN+rVV10", "starting_structure": "a calculated one from the Alexandria database"}, "values": {"magnetic_order": "ferromagnetic", "kind_of_order_is_decided_in_this_method": false, "net_moment_μB_per_formula_unit": 1.57, "magnetisation_T": 0.055, "site_moments_μB": {"Ba1": 0.07, "Ba2": 0.09}, "spin_polarisation_at_fermi_level_percent": 43, "with_spin_orbit": {"net_spin_moment_μB_per_formula_unit": 1.65}, "without_it_on_the_same_k_points": {"net_spin_moment_μB_per_formula_unit": 1.65}, "list_of_orders": [{"order": "parallel spins", "energy_meV_per_magnetic_atom": 0}, {"order": "no moments", "energy_meV_per_magnetic_atom": 12.3}]}, "ground_state": {"method": "r²SCAN+rVV10", "program": "dft", "energy_above_hull_meV_per_atom": 38}, "notes_on_the_results": {"notes": ["By their coarse meshes of k-points, the list's energies can be several meV off.", "The magnetic order is undecided, since a rougher run with opposed spins, which are slight within the atomic spheres, ended near or below parallel spins and wasn't followed up. The values are for the lowest of the other states. DFT often gives a metal weak moments that the real one lacks, so this one's may not be real.", "No state is clearly lower than this one, of those found from seven collinear starts. The list's distances and energies, per Ba, are from rougher runs with fewer k-points, on the structure relaxed from parallel spins. With the two compared states relaxed and with the full k-points, the best other state lies 5.5 meV per Ba higher. Most of the moment lies outside the spheres of the atoms that count as magnetic, so these energies aren't couplings between those atoms' spins. One rougher run, whose opposed spins are slight within the atomic spheres, ended 0.3 meV per Ba above parallel spins, and isn't counted among the other states. So parallel spins may lead by less or not at all.", "It isn't a half-metal: the minority spin has a gap of 1.24 eV, but the Fermi level lies 0.30 eV above it."]}}